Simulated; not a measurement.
{"title": "Later ligand exchange, on hydroxylated α-Al₂O₃(0001), with 15.3 bridging OH per nm²: first SiH(NMe₂)₃ binds at O–H and loses NMe₂ as HNMe₂; then the grafted group loses NMe₂ as HNMe₂ to another O–H; and in this step the grafted group loses NMe₂ as HNMe₂ to another O–H", "sort": "later ligand exchange", "process": "Steps of this sort occur in a precursor's half-cycle of atomic layer deposition. These molecules and this surface are one of many combinations that were calculated for comparison, and need not be a working process.", "equation": "O–H* + (O)₂SiH(NMe₂)* → (O)₃SiH* + HNMe₂", "notation": "A star marks what is bound to the surface. The atoms before a grafted atom count the surface's hydrogens that its ligands have taken, and it may be bonded to more. NMe₂ is dimethylamido.", "surface": "hydroxylated α-Al₂O₃(0001), with 15.3 bridging OH per nm², carrying the product of O–H* + SiH(NMe₂)₃ → O–SiH(NMe₂)₂* + HNMe₂, and then of O–H* + O–SiH(NMe₂)₂* → (O)₂SiH(NMe₂)* + HNMe₂. Its Si atom is bonded to two O of the face's own", "molecules": ["SiH(NMe₂)₃, tris(dimethylamino)silane (3DMAS)", "HNMe₂, dimethylamine"], "series": [{"series": "on several surfaces: first SiH(NMe₂)₃ binds at X–H and loses NMe₂ as HNMe₂; then the grafted group loses NMe₂ as HNMe₂ to another X–H; and in this step the grafted group loses NMe₂ as HNMe₂ to another X–H", "what_changes": "the surface", "here": "hydroxylated α-Al₂O₃(0001), with 15.3 bridging OH per nm²"}, {"series": "on hydroxylated α-Al₂O₃(0001), with 15.3 bridging OH per nm²: first SiHL₃ binds at O–H and loses L as HL; then the grafted group loses L as HL to another O–H; and in this step the grafted group loses L as HL to another O–H", "what_changes": "the ligand L", "here": "NMe₂"}, {"series": "on hydroxylated α-Al₂O₃(0001), with 15.3 bridging OH per nm²: SiH(NMe₂)₃ loses one NMe₂ after another, the first as it arrives from the gas", "what_changes": "the number of ligands already lost", "here": 2}], "method": {"slab": "The slab was cut from the bulk crystal, with 4 Al–O₃–Al layers, of which the lowest is held. Each outer Al was replaced by three H. Its back is bare and relaxed. The cell has r²SCAN+rVV10's own lattice constants. For this record DFT relaxed all but the 35 held atoms of the slab's 163 (Al₄₉SiC₂H₂₆NO₈₄), in a periodic cell of 12.58 by 12.58 Å at 120° (1.37 nm²) that is 22.5 Å high. Any DFT that went into making the slab beforehand, as for its lattice constants, was done in our DFT code, another plane-wave PAW code.", "dft": "Plane-wave PAW DFT in VASP 6.6.1, with a cutoff of 500 eV, the Γ point alone, Gaussian smearing of 0.01 eV and a dipole correction. Each gas is one molecule in a box, at the same cutoff. The PAW datasets are VASP's Al, C_GW_new, H_GW, N_GW_new, O_GW_new and Si, whose projectors are applied in real space on slabs. Structures were converged on r²SCAN+rVV10's own forces, to 0.03 eV/Å unless a doubt says otherwise, by our optimiser, in which a learned potential only chooses the next point. Each energy is then a single point from a fresh start, with its total moment held at a whole number. Where a closed shell on a slab had orbitals that polarise easily, or a narrow gap, a start with opposed moments was tried too, and a triplet if that won, if the gap was narrow or, in r²SCAN+rVV10, if one atom had filled and empty levels close together. A molecule with a small gap was tried at other total moments. Other methods began from r²SCAN+rVV10's moments, and on a slab kept an open shell's total. The lowest state is given, and that search can miss a lower one. The values in HSE06-D3(BJ), rev-vdW-DF2 and RPBE are such single points on r²SCAN+rVV10's structures, and not those methods' own minima or saddles. RPBE has no dispersion term, so can put a state that dispersion binds, as it does a large adsorbed molecule, far too high. Short launches in RPBE start each run, seed its spins, and print the charges of r²SCAN+rVV10's orbitals, which they then hold still. Their energies and forces, of which VASP can warn, aren't used.", "search": "Paths were searched with the potential PET-MAD (PET-MAD-S 1.6, learned from r²SCAN without spin), with D3(BJ) added. From 9 choices of reacting atoms it relaxed 224 poses with the bonds half made, tried to climb from 32 of them to saddles, and drove the bonds from 20 other starts, and found 42 paths, repeats included. The choices were of these sorts: at an OH bonded to two Al, with that group's own hydrogen; at an OH bonded to two Al, with the proton of a neighbour, an OH bonded to two Al. A second learned potential made 165 further searches for saddles. 4 of the lowest paths were then tried in DFT. The record gives one that runs downhill from the gas if there is one, and otherwise the lowest, preferring those without side reactions. Each saddle has a negative curvature in DFT, and was followed down on both sides. A lower path, or another reaction altogether, may exist.", "zero_point_terms": "They are harmonic, from the vibrations of 17 atoms at and around the reacting bonds, with all the others held. Each is for r²SCAN+rVV10's own states, and needn't suit a method whose value is between others. DFT's are from central differences of 0.03 Å, which soften the turning of an X–H, so that a free H₂'s or HF's reads up to about 200i cm⁻¹. "}, "known_errors": ["This sort of step missed our check against measurements. Against 4 measured apparent activation energies, of silanes with silica's OH and of water with Al–CH₃, with zero-point terms added, r²SCAN+rVV10 was off by 0.27 eV on average (31% of their mean size), and too low in 2. On the same structures the error was 0.26 eV (30%) in HSE06-D3(BJ), 0.28 eV (33%) in rev-vdW-DF2, 0.48 eV (56%) in RPBE. Of 5 differences over 0.3 eV between those cases, r²SCAN+rVV10 had the right sign in 3, and was off by 0.45 eV (55%) on average. One reference was measured in supercritical CO₂, and one is our slope through two measured rates. No barrier of a metal precursor, or on a nitride, was checked. As a rough test of energies, one molecule's ligand exchanges in r²SCAN+rVV10 released this share of a whole cycle's measured heat, which includes the film's condensation: 72% for Al₂O₃. These checks, and any counts of repeated searches, are from calculations in our DFT code, another code. On our DFT code's structures for 81 cases, VASP's barriers and energies differed from that code's by a mean 0.016 eV in r²SCAN+rVV10 (1.4% of their mean size), by 0.009 eV or less in HSE06-D3(BJ) and RPBE (under 1%), and by 0.031 eV in rev-vdW-DF2 (3%). In the 38 quickest of 64 cases that were repeated whole, r²SCAN+rVV10's values differed by a median 0.013 eV (1%). But three of those searches ended with another path or site, and had values up to fourfold, or 1.5 eV, apart.", "In 97 random steps of this kind, searched with one potential, a second search with twice the tries found a path more than 0.1 eV lower, or one with no barrier, in 16, where barriers averaged 0.9 eV. Three slower ones hadn't ended, and neither search can find a mechanism that wasn't among its routes.", "In our DFT code, a finer k-mesh moved barriers and reaction energies by under 0.01 eV on average (under 1%), and by 0.17 eV at most.", "Energies are electronic ones, extrapolated to no smearing, with no zero-point, thermal or entropy terms and no spin–orbit coupling. They hold for this slab and coverage, and the slab's size wasn't varied for this case."], "doubts": ["Some of these results are doubtful; see the notes after them."], "reacting_bonds": {"site_and_mechanism": "at an OH bonded to two Al, with that group's own hydrogen", "bonds_to_form": ["H139–N156", "Si153–O121"], "bonds_to_break": ["O121–H139"], "bonds_free_to_break_or_stay": ["Si153–N156"]}, "outcome": "One saddle was found on the path.", "values": [{"quantity": "barrier", "definition": "The energy of the saddle less that of the surface before the step.", "eV": {"r²SCAN+rVV10": 0.8, "HSE06-D3(BJ)": 0.85, "rev-vdW-DF2": 0.72, "RPBE": 0.76}, "agreement": "The slab's 3 methods with dispersion span 0.13 eV, or 16% of r²SCAN+rVV10's value.", "zero_point_term_to_add_eV": {"r²SCAN+rVV10": 0.0}}, {"quantity": "reverse barrier", "definition": "The energy of the saddle less that of the path's end.", "eV": {"r²SCAN+rVV10": 0.88, "HSE06-D3(BJ)": 0.91, "rev-vdW-DF2": 0.82, "RPBE": 0.82}, "agreement": "The slab's 3 methods with dispersion span 0.09 eV, or 10% of r²SCAN+rVV10's value.", "zero_point_term_to_add_eV": {"r²SCAN+rVV10": -0.05}}, {"quantity": "reaction energy", "definition": "The energy of the products apart less that of the surface before the step. It's negative where the step releases energy. The surface after was relaxed from this path's end, and may not be in its lowest form.", "eV": {"r²SCAN+rVV10": 0.52, "HSE06-D3(BJ)": 0.5, "rev-vdW-DF2": 0.44, "RPBE": -0.36}, "agreement": "The slab's 3 methods with dispersion agree on the sign, and span 0.08 eV, or 15% of r²SCAN+rVV10's value. RPBE, without dispersion, has the opposite sign to r²SCAN+rVV10.", "zero_point_term_to_add_eV": {"r²SCAN+rVV10": -0.04}}, {"quantity": "reaction energy before anything leaves", "definition": "The energy of the path's end less that of the surface before the step.", "eV": {"r²SCAN+rVV10": -0.08, "HSE06-D3(BJ)": -0.06, "rev-vdW-DF2": -0.1, "RPBE": -0.06}, "agreement": "The slab's 3 methods with dispersion agree on the sign, and span 0.04 eV. RPBE, without dispersion, has the same sign as r²SCAN+rVV10.", "zero_point_term_to_add_eV": {"r²SCAN+rVV10": 0.05}}, {"quantity": "desorption energy of what leaves", "definition": "The energy of the products apart less that of the path's end. It includes the surface's relaxation afterwards, and no barrier to it was searched for.", "eV": {"r²SCAN+rVV10": 0.6, "HSE06-D3(BJ)": 0.57, "rev-vdW-DF2": 0.54, "RPBE": -0.3}, "agreement": "The slab's 3 methods with dispersion agree on the sign, and span 0.06 eV, or 10% of r²SCAN+rVV10's value. RPBE, without dispersion, has the opposite sign to r²SCAN+rVV10.", "zero_point_term_to_add_eV": {"r²SCAN+rVV10": -0.09}}], "rate_constants": {"about": "log₁₀ of rates in s⁻¹ over one saddle at one site, by harmonic transition-state theory. Each takes its method's energies, and r²SCAN+rVV10's quantum vibrations of the atoms that the zero-point terms cover, with those under 50 cm⁻¹ raised to that. The spread is that of the methods with dispersion. It isn't the whole error, since tunnelling, other paths, anharmonic motion and the other atoms' entropy are left out. None is given where a barrier is too low for the theory, or from a molecule that the method binds by under 3kT. They haven't been checked against measurements, and aren't rates of growth or etching.", "tables": [{"of": "From the surface before the step over the saddle.", "rates": [{"celsius": 100, "log10_per_second": {"r²SCAN+rVV10": 1.6, "HSE06-D3(BJ)": 0.9, "rev-vdW-DF2": 2.7, "RPBE": 2.1}, "spread_in_decades": 1.8}, {"celsius": 200, "log10_per_second": {"r²SCAN+rVV10": 3.9, "HSE06-D3(BJ)": 3.4, "rev-vdW-DF2": 4.7, "RPBE": 4.3}, "spread_in_decades": 1.3}, {"celsius": 300, "log10_per_second": {"r²SCAN+rVV10": 5.4, "HSE06-D3(BJ)": 5.0, "rev-vdW-DF2": 6.1, "RPBE": 5.8}, "spread_in_decades": 1.1}, {"celsius": 400, "log10_per_second": {"r²SCAN+rVV10": 6.4, "HSE06-D3(BJ)": 6.1, "rev-vdW-DF2": 7.0, "RPBE": 6.8}, "spread_in_decades": 0.9}]}, {"of": "Backwards from the path's end over the saddle. The molecule can desorb instead, so this doesn't rank gases by how readily they react.", "rates": [{"celsius": 100, "log10_per_second": {"r²SCAN+rVV10": 1.5, "HSE06-D3(BJ)": 1.0, "rev-vdW-DF2": 2.2, "RPBE": null}, "spread_in_decades": 1.2}, {"celsius": 200, "log10_per_second": {"r²SCAN+rVV10": 3.9, "HSE06-D3(BJ)": 3.5, "rev-vdW-DF2": 4.5, "RPBE": null}, "spread_in_decades": 1.0}, {"celsius": 300, "log10_per_second": {"r²SCAN+rVV10": 5.4, "HSE06-D3(BJ)": 5.1, "rev-vdW-DF2": 5.9, "RPBE": null}, "spread_in_decades": 0.8}, {"celsius": 400, "log10_per_second": {"r²SCAN+rVV10": 6.5, "HSE06-D3(BJ)": 6.3, "rev-vdW-DF2": 7.0, "RPBE": null}, "spread_in_decades": 0.7}]}]}, "notes": ["A separate search over sites and conformers found no product of this equation alone that lies more than 0.05 eV below this path's.", "HSE06-D3(BJ)'s exact exchange is on VASP's coarser grid (PRECFOCK = Fast). "], "states": {"about": "All of these are r²SCAN+rVV10's, unless a key names another method. An atom's number is its place in the cell, and a bonded neighbour is any atom within about 1.3 times the sum of the covalent radii, which at a saddle can be a mere contact. Energies count from the surface before the step, with any arriving gas far away. An imaginary wavenumber is from DFT's curvature along a direction that the optimiser's model gave, so its size is roughly a lower limit. Stiff vibrations are the harmonic ones above 1300 cm⁻¹, of the atoms around the reacting bonds alone. A slab's gap and edges are those of the whole thin slab at its k-points, surface states and underside included, so they aren't the material's own. Where a molecule has no bound empty level, its LUMO is a state of its box. The dipole is the whole cell's, and is positive where its positive end is on top. Bader's charges are from VASP's smooth valence density, in basins that critic2 found, and in tests lay up to 0.23 e from those of our DFT code (about 6% of Si's, and 10% of H's). ", "in_order": [{"state": "the surface before the step", "is": "a minimum", "energy_eV": 0.0, "lengths_Å": {"H139–N156": 1.74, "Si153–O121": 2.81, "O121–H139": 0.99, "Si153–N156": 1.75}, "bonded_neighbours_Å": {"O121": "H139 0.99, Al107 1.79, Al100 1.90", "H139": "O121 0.99", "Si153": "H154 1.48, O128 1.61, O114 1.63, N156 1.75", "N156": "C155 1.46, C157 1.46, Si153 1.75"}, "bader_charges_e": {"O121": -1.53, "H139": 0.66, "Si153": 3.04, "N156": -1.51}, "gap_eV": {"r²SCAN+rVV10": 4.8, "HSE06-D3(BJ)": 5.4}, "band_edges_from_the_vacuum_eV": {"r²SCAN+rVV10": {"highest_filled": -5.39, "lowest_empty": -0.59}, "HSE06-D3(BJ)": {"highest_filled": -6.05, "lowest_empty": -0.65}}, "dipole_e_Å": 0.72}, {"state": "the path's start", "is": "a minimum", "energy_eV": 0.0, "lengths_Å": {"H139–N156": 1.74, "Si153–O121": 2.8, "O121–H139": 0.99, "Si153–N156": 1.75}}, {"state": "the saddle", "is": "a saddle", "energy_eV": 0.8, "lengths_Å": {"H139–N156": 1.07, "Si153–O121": 2.29, "O121–H139": 1.59, "Si153–N156": 1.88}, "angles_deg": {"O121–H139–N156": 129, "Si153–N156–H139": 90, "H139–O121–Si153": 65, "N156–Si153–O121": 70}, "bonded_neighbours_Å": {"O121": "Al107 1.78, Al100 1.84", "H139": "N156 1.07", "Si153": "H154 1.49, O128 1.60, O114 1.62, N156 1.88, Al100 2.57", "N156": "H139 1.07, C155 1.47, C157 1.47, Si153 1.88"}, "bader_charges_e": {"O121": -1.58, "H139": 0.57, "Si153": 3.05, "N156": -1.43}, "gap_eV": {"r²SCAN+rVV10": 4.43, "HSE06-D3(BJ)": 5.01}, "dipole_e_Å": 1.09}, {"state": "the path's end", "is": "a minimum", "energy_eV": -0.08, "lengths_Å": {"H139–N156": 1.03, "Si153–O121": 1.66, "O121–H139": 2.43, "Si153–N156": 2.06}, "bonded_neighbours_Å": {"O121": "Si153 1.66, Al107 1.81, Al100 2.17", "H139": "N156 1.03", "Si153": "H154 1.49, O128 1.65, O121 1.66, O114 1.71, N156 2.06, Al100 2.43", "N156": "H139 1.03, C155 1.46, C157 1.46, Si153 2.06"}, "bader_charges_e": {"O121": -1.64, "H139": 0.49, "Si153": 3.07, "N156": -1.3}, "gap_eV": {"r²SCAN+rVV10": 5.06, "HSE06-D3(BJ)": 5.68}, "dipole_e_Å": 0.85}, {"state": "the surface after the step", "is": "a minimum", "lengths_Å": {"Si153–O121": 1.62}, "stiff_vibrations_per_cm": [2279], "bonded_neighbours_Å": {"O121": "Si153 1.62, Al107 1.82, Al100 2.19", "Si153": "H154 1.47, O121 1.62, O128 1.62, O114 1.63, Al100 2.39"}, "bader_charges_e": {"O121": -1.64, "Si153": 3.07}, "gap_eV": {"r²SCAN+rVV10": 5.35, "HSE06-D3(BJ)": 6.1}, "band_edges_from_the_vacuum_eV": {"r²SCAN+rVV10": {"highest_filled": -5.99, "lowest_empty": -0.64}, "HSE06-D3(BJ)": {"highest_filled": -6.74, "lowest_empty": -0.64}}, "dipole_e_Å": 0.52}, {"state": "the leaving gas", "is": "a molecule of C₂H₇N", "lengths_Å": {"H139–N156": 1.01}, "bonded_neighbours_Å": {"H139": "N156 1.01", "N156": "H139 1.01, C157 1.45, C155 1.45"}, "bader_charges_e": {"H139": 0.39, "N156": -1.14}, "homo_lumo_gap_eV": {"r²SCAN+rVV10": 5.13, "HSE06-D3(BJ)": 5.61}}]}, "structures": {"about": "Positions in Å of the reacting groups and the atoms that hold them, with the vacuum along +z. The slab is periodic in its plane, so two bonded atoms may be printed a cell apart. The minima and saddles are r²SCAN+rVV10's.", "the path's start": "Al100 1.75 5.16 11.31; Al107 -0.94 4.69 11.71; O114 1.73 6.60 12.78; O121 0.60 4.21 12.48; O128 3.18 4.61 12.74; H139 0.75 4.31 13.45; Si153 2.60 5.67 13.80; H154 3.59 6.32 14.68; C155 2.11 3.90 15.79; N156 1.49 4.88 14.91; C157 0.57 5.75 15.64; H158 2.82 3.28 15.21; H159 1.35 3.23 16.21; H160 2.67 4.36 16.62; H161 0.08 6.43 14.94; H162 -0.20 5.15 16.13; H163 1.07 6.34 16.42", "the saddle": "Al100 1.72 5.14 11.22; Al107 -0.86 4.69 11.75; O114 1.66 6.62 12.74; O121 0.70 4.33 12.52; O128 3.24 4.59 12.76; H139 0.92 3.84 14.02; Si153 2.30 5.48 13.70; H154 3.05 6.15 14.80; C155 2.14 3.62 15.79; N156 1.31 4.38 14.85; C157 0.19 5.09 15.51; H158 2.96 3.14 15.24; H159 1.54 2.85 16.29; H160 2.57 4.29 16.54; H161 -0.44 5.52 14.73; H162 -0.39 4.39 16.12; H163 0.59 5.88 16.15", "the path's end": "Al100 1.78 5.22 11.14; Al107 -0.89 4.69 11.76; O114 1.61 6.50 12.55; O121 0.60 4.32 12.73; O128 3.11 4.60 12.75; H139 1.76 2.76 14.19; Si153 1.78 5.14 13.58; H154 1.79 5.90 14.86; C155 3.00 3.45 15.67; N156 1.78 3.53 14.87; C157 0.58 3.52 15.71; H158 3.86 3.36 15.00; H159 2.98 2.60 16.36; H160 3.11 4.37 16.24; H161 -0.30 3.58 15.07; H162 0.53 2.63 16.33; H163 0.60 4.41 16.35"}, "notes_on_the_results": {"doubts": ["At the path's end what is to leave is still bonded to an overfull atom (Si153–N156). No sound way on from there was found, so a higher saddle may follow."]}, "run_times": ["search for the lowest product with the learned potential PET-MAD and D3(BJ), 3 runs (163 to 183 atoms): 392 to 1,215 s each on 16 vCPUs (AMD EPYC, Intel Xeon).", "first guesses at the step's saddles with the learned potential PET-MAD and D3(BJ), 3 runs (163 to 183 atoms): 1,122 to 1,233 s each on 16 vCPUs (AMD EPYC).", "relaxations with a learned potential, and not DFT, 3 runs (153 to 173 atoms): 9 to 72 s each on one shared H100.", "checks of the proposed structures with the learned potential PET-MAD and D3(BJ), 4 runs (163 to 183 atoms): 75 to 389 s each on 8 vCPUs (AMD EPYC).", "r²SCAN+rVV10 relaxation in VASP, with the learned potential PET-MAD choosing the steps (154 atoms): 700 s on 16 vCPUs (AMD EPYC).", "r²SCAN+rVV10 single point in VASP, after a rough start in RPBE, 20 runs (153 to 173 atoms): 246 to 501 s each on 32 vCPUs (AMD EPYC, Intel Xeon).", "r²SCAN+rVV10 relaxation of a molecule in VASP, with the learned potential PET-MAD choosing the steps, 3 runs (10 to 29 atoms): 125 to 1,168 s each on 8 vCPUs (AMD EPYC, Intel Xeon).", "r²SCAN+rVV10 single point of a molecule in VASP, after a rough start in RPBE, 3 runs (10 to 29 atoms): 108 to 243 s each on 8 vCPUs (AMD EPYC, Intel Xeon).", "r²SCAN+rVV10 relaxation in VASP, with the learned potential PET-MAD choosing the steps, 16 runs (153 to 173 atoms): 294 to 1,075 s each on 32 vCPUs (AMD EPYC, Intel Xeon).", "relaxations with the learned potential PET-MAD and D3(BJ), 3 runs (153 to 173 atoms): 42 to 298 s each on 16 vCPUs (AMD EPYC, Intel Xeon).", "search for the step's paths with the learned potential PET-MAD and D3(BJ) (163 atoms): 7,083 s on 16 vCPUs (AMD EPYC).", "searches for saddles and their ends with a learned potential, and not DFT, 3 runs (163 atoms): 17 to 382 s each on one shared H100.", "turning groups about their bonds, with no energies: 3 s on 4 vCPUs (AMD EPYC).", "r²SCAN+rVV10 search for saddles and their ends in VASP, with the learned potential PET-MAD choosing the steps, 2 runs (163 atoms): 6,812 to 8,982 s each on 32 vCPUs (AMD EPYC).", "rev-vdW-DF2 single point of a molecule in VASP, after a rough start in RPBE (10 atoms): 66 s on 8 vCPUs (AMD EPYC).", "RPBE single point of a molecule in VASP, after a rough start in RPBE (10 atoms): 33 s on 8 vCPUs (AMD EPYC).", "HSE06-D3(BJ) single point of a molecule in VASP, after a rough start in RPBE (10 atoms): 47 s on 8 vCPUs (AMD EPYC).", "rev-vdW-DF2 single point in VASP, after a rough start in RPBE, 4 runs (153 to 163 atoms): 263 to 309 s each on 16 vCPUs (AMD EPYC).", "RPBE single point in VASP, after a rough start in RPBE, 4 runs (153 to 163 atoms): 155 to 276 s each on 16 vCPUs (AMD EPYC, Intel Xeon).", "HSE06-D3(BJ) single point in VASP, after a rough start in RPBE, 4 runs (153 to 163 atoms): 702 to 1,144 s each on 32 vCPUs (AMD EPYC, Intel Xeon).", "r²SCAN+rVV10 force constants by finite differences in VASP, 4 runs (153 to 163 atoms): 5,427 to 14,512 s each on 32 vCPUs (AMD EPYC, Intel Xeon).", "r²SCAN+rVV10 force constants by finite differences in VASP (10 atoms): 1,930 s on 8 vCPUs (AMD EPYC)."]}